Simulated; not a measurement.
{"conductor": "RhSi (B20)", "space_group": "P2_13 (198)", "shape": "a free-standing wire along [100]", "atoms_in_the_bare_cut's_repeat": "Rh3Si3", "nominal_diameter_nm_at_r²SCAN's_lattice": 0.46, "series": ["The wires of RhSi (B20) along [100]"], "about": "The ballistic conductance counts the channels that are open along the current, with the atoms at rest. It's the most that this perfect periodic structure could pass, with ideal contacts, and isn't a resistivity: a real line conducts far less once it's longer than a mean free path, and roughness can scatter its surface's states most.", "method": "Plane-wave PAW DFT in VASP, in r²SCAN, PBEsol, RPBE and PBEsol+SOC, at 450 eV, with the datasets Si and Rh_pv, about 11 Å of vacuum and no dipole correction. The structure is r²SCAN's, and in PBEsol and RPBE it's scaled evenly to that method's own bulk volume, without being relaxed again. PBEsol+SOC adds spin–orbit coupling to PBEsol's converged potential, without further self-consistency. The self-consistent run, which gives the work function, has a Gaussian smearing of 0.06 eV, and k-points that span 60 Å or more. In its fixed potential we took the bands and their slopes at 80 k-points in r²SCAN, on a mesh that is 10 times as fine near the Fermi level. Our own script then continued each level linearly across its cell of that mesh, found the chemical potential at 300 K, and averaged the number of open channels over the electrons' energies. The bulk's values are calculated likewise, along the same direction. The nominal diameter and cross-section are those of a cylinder that holds the conductor's atoms at the bulk's mean volume for an atom. The excess energy is at 0 K, over as much of the bulk crystal as its atoms make. 1 fΩ m² is 10⁻¹⁵ Ω m², and one quantum is 77.5 µS.", "structure_found_by": "Of the round cuts of about this diameter through the crystal, we took the one that breaks the fewest bonds for its girth and keeps near the formula, by a count of bonds and not by DFT. It keeps r²SCAN's bulk lattice along its axis, in the shortest repeat. PBEsol relaxed all its atoms, both as cut and from a shaken start with no symmetry. The shaken one ended no lower, to within 4 meV, so r²SCAN then relaxed the other. Longer repeats and other packings weren't searched, so it needn't be the lowest form, and a real wire might reconstruct or break up. r²SCAN's relaxation has 0.1 eV of smearing, and k-points that span 40 Å or more. With those it also tried a start with parallel moments and one with mixed signs. No moment of 0.1 μB stayed that lowers the cell by 3 meV, so the final runs start with no spin. r²SCAN was also searched again with its final run's settings, from parallel and mixed moments, and the lowest settled state is taken if it's over 3 meV lower, in that method alone and with no further relaxation.", "tests": "Our sums gave free electrons' exact conductance within 1% in one, two and three dimensions, but they can miscount at a node or a small gap, usually upwards, unless the mesh there is very fine. Several metals' bulk conductances are within about 1% of those that a second code, our DFT code, gave by another method, and CoSi's and CuAl2's within 3%. A finer mesh moved most tested bulks' by at most about 1%. In six wires, of Cu, Ru, Mo, NiAl, CoSi and NbAs, a cutoff of 600 eV, 5 Å more vacuum or denser k-points in the self-consistent run moved r²SCAN's conductance by at most 1.3%, its excess energy by 0.2% and its work function by 0.09 eV (2%). Two other settings matter more. ", "lab_check": "The conductance hasn't been checked against measurements. The work functions missed our check, on 24 clean faces of ten elements, in films of 1.5 nm or more, against Derry, Kern and Worth's recommended values (as arXiv:1902.07811 quotes them). On average r²SCAN's were 0.28 eV (5.9%) off, PBEsol's 0.20 eV (4.2%) and RPBE's 0.41 eV (8.7%), mostly too low, where our mark was 5%. Their changes between faces were 38 to 43% off, against a mark of 35%, though about 89% had the right sign.", "doubts": ["Some of these results are doubtful; see the notes after them."], "results": {"r²SCAN": {"ballistic_conductance_along": {"[100]": {"in_quanta_of_2e2_over_h": 3.0, "per_area_of_the_cross_section_per_fOhm_m2": 1.41, "the_bulk's_per_fOhm_m2": 0.0956, "over_the_bulk's": 14.8, "quanta_with_the_chemical_potential_shifted_by_eV": {"-0.2": 2.93, "-0.1": 2.99, "+0.1": 3.02, "+0.2": 3.63}, "conductivity_over_the_bulk's_if_all_states_had_one_lifetime": 30.0}}, "density_of_states_at_the_chemical_potential_per_eV_and_atom_of_the_conductor": 0.493, "the_bulk's_density_of_states": 0.126, "work_function_eV": 4.48, "excess_energy_eV_per_atom": 1.311, "excess_energy_per_nominal_surface_J_m2": 1.87}, "PBEsol": {"lengths_scaled_by": 0.9973, "ballistic_conductance_along": {"[100]": {"in_quanta_of_2e2_over_h": 3.0, "per_area_of_the_cross_section_per_fOhm_m2": 1.42, "the_bulk's_per_fOhm_m2": 0.0982, "over_the_bulk's": 14.4, "quanta_with_the_chemical_potential_shifted_by_eV": {"-0.2": 2.85, "-0.1": 2.98, "+0.1": 3.02, "+0.2": 3.72}, "conductivity_over_the_bulk's_if_all_states_had_one_lifetime": 28.1}}, "density_of_states_at_the_chemical_potential_per_eV_and_atom_of_the_conductor": 0.535, "the_bulk's_density_of_states": 0.132, "work_function_eV": 4.52, "excess_energy_eV_per_atom": 1.451, "excess_energy_per_nominal_surface_J_m2": 2.08}, "RPBE": {"lengths_scaled_by": 1.0112, "ballistic_conductance_along": {"[100]": {"in_quanta_of_2e2_over_h": 3.0, "per_area_of_the_cross_section_per_fOhm_m2": 1.38, "the_bulk's_per_fOhm_m2": 0.102, "over_the_bulk's": 13.5, "quanta_with_the_chemical_potential_shifted_by_eV": {"-0.2": 2.8, "-0.1": 2.98, "+0.1": 3.03, "+0.2": 3.86}, "conductivity_over_the_bulk's_if_all_states_had_one_lifetime": 26.8}}, "density_of_states_at_the_chemical_potential_per_eV_and_atom_of_the_conductor": 0.562, "the_bulk's_density_of_states": 0.147, "work_function_eV": 4.36, "excess_energy_eV_per_atom": 1.07, "excess_energy_per_nominal_surface_J_m2": 1.49}, "PBEsol+SOC": {"lengths_scaled_by": 0.9973, "ballistic_conductance_along": {"[100]": {"in_quanta_of_2e2_over_h": 3.0, "per_area_of_the_cross_section_per_fOhm_m2": 1.42, "the_bulk's_per_fOhm_m2": 0.0955, "over_the_bulk's": 14.9, "quanta_with_the_chemical_potential_shifted_by_eV": {"-0.2": 2.78, "-0.1": 2.99, "+0.1": 3.02, "+0.2": 3.7}, "conductivity_over_the_bulk's_if_all_states_had_one_lifetime": 29.0}}, "density_of_states_at_the_chemical_potential_per_eV_and_atom_of_the_conductor": 0.536, "the_bulk's_density_of_states": 0.131}}, "agreement_on_the_conductance_per_area": {"[100]": {"range_across_methods_as_percent_of_their_mean": 3, "it_is": "above the bulk's in every method"}}, "inside_the_wire": {"about": "In r²SCAN. The shares of the conductance along [100] weigh each state by its projections on the atoms' spheres, which favour d orbitals.", "a_bond_joins_atoms_of_the_ideal_cut_within_A": 2.98, "percent_of_the_bulk's_bonds_lost": 56, "mean_change_in_a_bond's_length_percent": -3.9, "widest_distance_across_between_nuclei_A": 2.3, "percent_of_atoms_that_lost_a_bond": 100, "percent_of_the_conductance_on_those": 100}, "structure_in_r²SCAN": {"repeat_A": [[4.6857, 0.0, 0.0]], "currents'_directions": {"[100]": [1.0, 0.0, 0.0]}, "atoms_A": [["Rh", 0.244, 3.828, 7.795], ["Si", 4.148, 2.626, 5.933], ["Rh", 3.364, 4.838, 5.78], ["Si", 2.587, 3.823, 7.753], ["Rh", 1.805, 2.585, 5.912], ["Si", 1.022, 4.799, 5.799]]}, "notes_on_the_results": {"doubts": ["An atom moved by 0.9 Å from the ideal cut, so this has partly rebuilt itself, and may no longer have the named faces or the crystal's packing."]}, "run_times": ["r²SCAN relaxation of a bulk crystal, in VASP, 2 runs (8 atoms): 53 to 181 s each on 16 vCPUs (AMD EPYC).", "r²SCAN bands of a bulk crystal, in VASP (8 atoms): 1,156 s on 32 vCPUs (Intel Xeon).", "PBEsol relaxation of a bulk crystal, in VASP, 2 runs (8 atoms): 17 to 56 s each on 16 vCPUs (AMD EPYC, Intel Xeon).", "PBEsol bands of a bulk crystal, in VASP (8 atoms): 539 s on 32 vCPUs (AMD EPYC).", "RPBE relaxation of a bulk crystal, in VASP, 2 runs (8 atoms): 51 to 68 s each on 16 vCPUs (AMD EPYC, Intel Xeon).", "RPBE bands of a bulk crystal, in VASP (8 atoms): 1,160 s on 32 vCPUs (Intel Xeon).", "PBEsol bands with spin–orbit coupling of a bulk crystal, in VASP (8 atoms): 4,425 s on 32 vCPUs (Intel Xeon).", "PBEsol relaxation of a wire, in VASP, 2 runs (6 atoms): 281 to 340 s each on 16 vCPUs (AMD EPYC).", "r²SCAN relaxation of a wire, in VASP (6 atoms): 71 s on 16 vCPUs (AMD EPYC).", "r²SCAN single point of a wire, in VASP, 4 runs (6 atoms): 73 to 214 s each on 16 vCPUs (AMD EPYC, Intel Xeon).", "r²SCAN bands of a wire, in VASP (6 atoms): 618 s on 16 vCPUs (AMD EPYC).", "r²SCAN single point of a bulk crystal, in VASP (8 atoms): 276 s on 16 vCPUs (AMD EPYC).", "PBEsol bands of a wire, in VASP (6 atoms): 122 s on 16 vCPUs (AMD EPYC).", "PBEsol single point of a bulk crystal, in VASP (8 atoms): 320 s on 16 vCPUs (Intel Xeon).", "RPBE bands of a wire, in VASP (6 atoms): 140 s on 16 vCPUs (AMD EPYC).", "RPBE single point of a bulk crystal, in VASP (8 atoms): 149 s on 16 vCPUs (AMD EPYC).", "PBEsol bands with spin–orbit coupling of a wire, in VASP (6 atoms): 875 s on 16 vCPUs (AMD EPYC)."]}